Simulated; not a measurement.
{"formula": "Zr2TiNi2Pd2As4", "space_group": "Pm", "property": "Bader charges", "method": {"name": "r²SCAN, with Bader's analysis of the density", "program": "our DFT code", "known_error": "In our tests on over 100 crystals, our DFT code's and VASP's mean charges of an element differed by 0.01 e in the median, and by about 0.3 e at most, in perchlorates, where our DFT code's match a calculation with all the electrons."}, "notes": ["Sites are numbered by element in the order of the structure's list, and are given only where an element's atoms differ by 0.05 e or more.", "A Bader charge is not an oxidation state: in a salt it's usually smaller, and in an alloy it also counts how the atoms share the space.", "Our own script averages the atoms' charges, and gives any maximum of the density on a bond between two like atoms of a non-metal or metalloid to those atoms.", "Electrons between the atoms, as in an electride, count as an atom's unless the density has a maximum there."], "structure": {"cell": {"a": 6.587, "b": 3.814, "c": 7.325, "beta": 90.66}, "sites": [["Zr", "1a", 0, 0, 0], ["Zr", "1a", 0.4922, 0, 0.8594], ["Ti", "1b", 0.5562, 0.5, 0.4765], ["Ni", "1a", 0.4088, 0, 0.2288], ["Ni", "1b", 0.6492, 0.5, 0.1174], ["Pd", "1a", 0.8868, 0, 0.6038], ["Pd", "1b", 0.1837, 0.5, 0.7308], ["As", "1a", 0.2864, 0, 0.5251], ["As", "1a", 0.7695, 0, 0.287], ["As", "1b", 0.2823, 0.5, 0.08], ["As", "1b", 0.7766, 0.5, 0.8048]], "relaxed_in": "r²SCAN", "starting_structure": "a calculated one from the Open Quantum Materials Database"}, "values": {"mean_charges_e": {"Zr": 1.64, "Ti": 1.49, "Ni": -0.2, "Pd": -0.45, "As": -0.87}, "charges_of_unlike_sites_e": {"Pd1": -0.35, "Pd2": -0.54, "As1": -0.76, "As2": -0.72, "As3": -0.91, "As4": -1.09}, "mean_basin_volumes_Å3": {"Zr": 13.8, "Ti": 10.7, "Ni": 12.7, "Pd": 18.5, "As": 20.9}}, "ground_state": {"method": "r²SCAN", "program": "our DFT code", "energy_above_hull_meV_per_atom": 31, "magnetic_order": "none"}, "run_times": {"this_property": ["Our DFT code, r²SCAN single point with Bader charges (11 atoms, 480 k-points): 53 s on 16 vCPUs (Intel Xeon)."]}}